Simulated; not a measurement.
{"formula": "EuTe", "space_group": "Fm-3m", "property": "Raman spectrum", "method": {"name": "harmonic modes at Γ, from force constants by displacements in r²SCAN+rVV10", "program": "The DFT code, with our own scripts for the modes and their symmetries", "known_error": "In our tests on 8 metals, half of 23 measured Raman lines were met within 2.1%, but three were 13 to 15% off."}, "notes": ["Scattering by magnons is left out.", "The k-points can move a metal's low modes far: in our tests a denser mesh raised one by half in one metal, and made a large imaginary one real in another.", "The values leave out spin–orbit coupling.", "The remaining notes are on the crystal's structure and ground state.", "r²SCAN can make the volume of a compound of divalent Eu 5% too small."], "caution": "The crystal's structure or ground state is in some doubt; see the notes after the results.", "structure": {"cell": {"a": 6.507}, "sites": [["Eu", "4a", 0, 0, 0], ["Te", "4b", 0.5, 0.5, 0.5]], "relaxed_in": "r²SCAN+rVV10", "starting_structure": "a measured one from the Crystallography Open Database"}, "values": {"lines_allowed_by_symmetry": 0, "strongest_line_cm-1": null, "strongest_line_percent_of_area": null, "strongest_line_efficiency_1e-9_per_cm_per_sr": 0, "total_efficiency_1e-9_per_cm_per_sr": 0, "lines": [], "optical_modes_by_where_symmetry_allows_them": {"infrared": "T1u"}}, "measured": ["The measured highest infrared-active phonon that isn't an LO mode is 110 cm⁻¹, at 5 K, by far-infrared transmission, on a film (Aigle et al., Physical Review B, 2001).", "A measured frequency includes anharmonicity, which a harmonic one leaves out, and a mode that the measurement doesn't see can lie higher."], "ground_state": {"method": "r²SCAN+rVV10", "program": "dft", "energy_above_hull_meV_per_atom": 0, "magnetic_order": "ferromagnetic"}, "notes_on_the_results": {"notes": ["There is no first-order Raman line. Weaker scattering by pairs of phonons isn't calculated.", "A separate calculation of its harmonic spectrum, by frozen waves, found no imaginary mode at its own wavevectors.", "The remaining notes are on the crystal's structure and ground state.", "r²SCAN puts europium's filled 4f states too high, which often closes a gap, and then makes its magnetic order unreliable. In that functional the crystal's electrons nearly fill whole bands, so the real one may well be a semiconductor.", "Spin–orbit coupling takes the ground state's density of states at the Fermi level from 0.20 to 0.45 per eV per atom.", "r²SCAN+rVV10 can choose the wrong magnetic order in a metal."]}, "run_times": {"this_property": ["r²SCAN+rVV10 finite-difference Γ-point phonons with their ground state (2 atoms, 14×14×14 k-mesh, spin-polarised): 64 s on 16 vCPUs (Intel Xeon)."]}}